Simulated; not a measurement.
{"formula": "CaTi2Bi2O", "space_group": "P4/mmm", "property": "a calculation that gave no result", "of": {"calculation": "magnetocrystalline anisotropy", "settings": {"functional": "r2SCAN", "self-consistent": false}}, "method": {"name": "magnetocrystalline anisotropy, for the crystal as relaxed in r²SCAN", "program": "dft"}, "notes": ["The remaining notes are on the crystal's structure and ground state.", "r²SCAN can give a metal moments that are too large, or that the real one lacks, and can choose the wrong order."], "caution": "The crystal's structure or ground state is in some doubt; see the notes after the results.", "structure": {"cell": {"a": 4.056, "c": 8.138}, "sites": [["Ca", "1a", 0, 0, 0], ["Ti", "2e", 0, 0.5, 0.5], ["Bi", "2h", 0.5, 0.5, 0.233], ["O", "1b", 0, 0, 0.5]], "relaxed_in": "r²SCAN", "starting_structure": "a calculated one, made by putting other elements into a structure from the Materials Project or the Crystallography Open Database and relaxing it with the learned potential PET-OMat"}, "ground_state": {"method": "r²SCAN", "program": "dft", "energy_above_hull_meV_per_atom": 54, "magnetic_order": "antiferromagnetic"}, "notes_on_the_results": {"notes": ["The anisotropy is not settled, since the spins' response to spin–orbit coupling could not be solved.", "The remaining notes are on the crystal's structure and ground state.", "In its magnetic order, a distortion strains the crystal by up to 1.1% and shifts atoms by up to 0.05 Å, which is averaged out in the structure that is given."]}, "run_times": {"this_calculation": ["r²SCAN single point with force-theorem magnetic anisotropy, stopped by an error (12 atoms, 225 k-points, spin-polarised): 96 s on 16 vCPUs (AMD EPYC)."]}}